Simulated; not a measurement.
{"formula": "Mn2NiZn", "space_group": "P4mm", "property": "Bader charges", "method": {"name": "r²SCAN, with Bader's analysis of the density", "program": "our DFT code", "known_error": "In our tests on over 100 crystals, our DFT code's and VASP's mean charges of an element differed by 0.01 e in the median, and by about 0.3 e at most, in perchlorates, where our DFT code's match a calculation with all the electrons."}, "notes": ["Sites are numbered by element in the order of the structure's list, and are given only where an element's atoms differ by 0.05 e or more.", "A Bader charge is not an oxidation state: in a salt it's usually smaller, and in an alloy it also counts how the atoms share the space.", "Our own script averages the atoms' charges, and gives any maximum of the density on a bond between two like atoms of a non-metal or metalloid to those atoms.", "Electrons between the atoms, as in an electride, count as an atom's unless the density has a maximum there.", "The remaining notes are on the crystal's structure and ground state.", "r²SCAN can give a metal moments that are too large, or that the real one lacks, and can choose the wrong order.", "r²SCAN's large moments on Mn made several metals' volumes over 5% too large in our tests."], "structure": {"cell": {"a": 3.071, "c": 5.501}, "sites": [["Mn", "1a", 0, 0, 0], ["Mn", "1b", 0.5, 0.5, 0.2537], ["Ni", "1a", 0, 0, 0.497], ["Zn", "1b", 0.5, 0.5, 0.7268]], "relaxed_in": "r²SCAN", "starting_structure": "a calculated one from the Alexandria database"}, "values": {"mean_charges_e": {"Mn": 0.31, "Ni": -0.5, "Zn": -0.13}, "charges_of_unlike_sites_e": {"Mn1": 0.28, "Mn2": 0.34}, "mean_basin_volumes_Å3": {"Mn": 12.6, "Ni": 13.5, "Zn": 13.3}}, "ground_state": {"method": "r²SCAN", "program": "our DFT code", "energy_above_hull_meV_per_atom": 23, "magnetic_order": "antiferromagnetic"}, "run_times": {"this_property": ["Our DFT code, r²SCAN single point with Bader charges (8 atoms, 864 k-points, spin-polarised): 3.4 min on 4 vCPUs (Intel Xeon)."]}}